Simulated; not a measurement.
{"formula": "BaCa2VF8", "space_group": "P2/m", "property": "magnetic ground state among collinear orders", "method": {"name": "r²SCAN+U (U = 1 eV on V)", "program": "dft", "known_error": "On oxides and halides with a U in our tests, it told rightly whether a magnet has a net moment or is an antiferromagnet in 158 of 184, missed measured ordered moments by 0.3 μB on average, and gave an order to 10 of 11 that really have none. Its competing phases and elements may have used any of our builds. Put on one zero, their energies agreed within 0.13 meV per atom in nine of ten, but about one magnetic run in fifty ended in another state."}, "notes": ["The moments are spins alone, and a site's is that within a sphere whose radius is about 0.4 of its atom's shortest bond.", "In our tests on five chlorides and bromides, the gap in r²SCAN with a U was up to 1.5 eV too narrow. We have tested no fluoride, whose gap may be several eV too narrow."], "caution": "Some of these results are doubtful; see the notes after them.", "structure": {"cell": {"a": 4.169, "b": 7.606, "c": 5.529, "beta": 94.06}, "sites": [["Ba", "1a", 0, 0, 0], ["Ca", "2l", 0.5, 0.269, 0.5], ["V", "1b", 0, 0.5, 0], ["F", "2m", 0.5118, 0, 0.2765], ["F", "2n", 0.4245, 0.5, 0.2393], ["F", "4o", 0.0496, 0.2866, 0.745]], "relaxed_in": "r²SCAN+U (U = 1 eV on V)", "starting_structure": "a calculated one from the Alexandria database"}, "values": {"magnetic_order": "ferromagnetic", "kind_of_order_is_decided_in_this_method": false, "net_moment_μB_per_formula_unit": 3.0, "magnetisation_T": 0.2, "site_moments_μB": {"V": 2.33}, "list_of_orders": [{"order": "spins opposed in none of the V–V pairs at 4.17 Å, none at 5.53 Å and all at 7.61 Å", "energy_meV_per_magnetic_atom": 0.0}, {"order": "spins opposed in none of the V–V pairs at 4.17 Å, all at 5.53 Å and none at 7.61 Å", "energy_meV_per_magnetic_atom": 0.0}, {"order": "parallel spins", "energy_meV_per_magnetic_atom": 0}, {"order": "spins opposed in none of the V–V pairs at 4.17 Å, all at 5.53 Å and all at 7.61 Å", "energy_meV_per_magnetic_atom": 0.0}, {"order": "spins opposed in all of the V–V pairs at 4.17 Å, all at 5.53 Å and all at 7.61 Å", "energy_meV_per_magnetic_atom": 0.2}]}, "ground_state": {"method": "r²SCAN+U", "program": "dft", "energy_above_hull_meV_per_atom": 100}, "notes_on_the_results": {"notes": ["By their coarse meshes of k-points, the list's energies can be several meV off.", "The lowest orders that were compared lie within 1 meV per magnetic atom of each other, so in this method the crystal would order only below about 10 K, if at all, unless other pairs of spins couple more strongly.", "The magnetic order is undecided, since the lowest states are too close to rank with confidence. One of them has opposed spins and no net moment, and the values are for another.", "This is the lowest state found from nine collinear starts. The list's distances and energies, per V, are from rougher runs with fewer k-points, on the structure relaxed from parallel spins. With the full k-points, and relaxed only where that promised a gain, the best other state lies within 0.1 meV per V of it. The gap depends on the order: in r²SCAN+U and on the same k-points, another state, with opposed spins and no net moment, has a gap that is 0.06 eV wider. In the rougher runs, an opposed order at +0.2 meV per V has a gap in r²SCAN+U that is 0.23 eV wider than parallel spins'. The list leaves out further states, from +0.2 up."]}}